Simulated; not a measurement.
{"formula": "AlBr2Cl", "space_group": "Amm2", "property": "effective masses", "method": {"name": "r²SCAN+rVV10 without spin–orbit coupling or phonons, as the bare bands' conductivity masses, averaged over each edge's carriers at 300 K", "program": "The DFT code and BoltzTraP2 26.3.1", "known_error": "In our tests against HSE06 with spin–orbit coupling, r²SCAN's mean masses were 8% off for the electrons of 12 semiconductors and 13% off for the holes of nine, which were mostly too light."}, "notes": ["A carrier's mass is the harmonic mean over directions.", "The distance to the next band is the least at one k-point, among the states within 0.1 eV of the edge.", "Coordinates of k are in the reciprocal axes of the conventional cell.", "The remaining notes are on the crystal's structure and ground state.", "The gap of a halide in r²SCAN+rVV10 is typically 25 to 35% too narrow, by our tests."], "structure": {"cell": {"a": 6.034, "b": 11.056, "c": 6.447}, "sites": [["Al", "4c", 0.2536, 0, 0], ["Br", "2a", 0, 0, 0.3063], ["Br", "2b", 0.5, 0, 0.6891], ["Br", "4d", 0, 0.1551, 0.852], ["Cl", "4e", 0.5, 0.1417, 0.1369]], "relaxed_in": "r²SCAN+rVV10", "starting_structure": "a calculated one from the Open Quantum Materials Database"}, "values": {"electron_mass_mₑ": 0.65, "electron_masses_by_direction_mₑ": {"along a": 0.55, "along c": 0.68, "along b": 0.75}, "electron_density_of_states_mass_mₑ": 0.65, "effective_density_of_conduction_states_at_300_K_per_cm3": 1.3e+19, "conduction_bottom_at": "Γ", "distance_to_the_next_conduction_band_eV": 1.24, "hole_mass_mₑ": 2.1, "hole_masses_by_direction_mₑ": {"along b": 1.6, "along c": 2.6, "along a": 2.6}, "hole_density_of_states_mass_mₑ": 3.3, "effective_density_of_valence_states_at_300_K_per_cm3": 1.5e+20, "valence_top_at": "near k = (0, 1, 0.29)", "distance_to_the_next_valence_band_eV": 0.56}, "ground_state": {"method": "r²SCAN+rVV10", "program": "dft", "energy_above_hull_meV_per_atom": 56, "magnetic_order": "none"}, "run_times": {"this_property": ["r²SCAN+rVV10 single point with band energies, 2 runs (8 atoms, 48 k-points): 9 s (bands at 1 k-point) and 15 s (bands at 52 k-points) on 4 vCPUs (Intel Xeon).", "r²SCAN+rVV10 single point with band energies, 4 runs (8 atoms, 48 k-points): from 12 s (bands at 251 k-points) to 20 s (bands at 226 k-points) on 16 vCPUs, summing to 63 s.", "BoltzTraP2, band interpolation and Boltzmann transport (8 atoms, 3 bands, 489 irreducible k-points): 5 s on 4 vCPUs (Intel Xeon).", "Together these used 19 vCPU-minutes."]}}